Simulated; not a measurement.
{"formula": "ScPuI6", "space_group": "C2/m", "property": "band gap", "method": {"name": "HSE06, without phonons or spin–orbit coupling", "program": "dft", "known_error": "We have no test on such magnets, and in our tests on four magnetic dioxides of actinides HSE06 missed the measured gap by 0.3 eV on average."}, "notes": ["Whether the gap is direct is judged in the zone of the magnetic cell, which is twice as large as the crystal's primitive cell and folds its bands.", "Spin–orbit coupling, which is left out, splits a partly filled f shell, and may change this gap markedly.", "The remaining notes are on the crystal's structure and ground state.", "A partly filled 5f shell has several states in r²SCAN, and a calculation can end in one that is up to 0.1 eV per atom above the lowest, with another gap and another ranking of the magnetic orders.", "r²SCAN puts the filled 5f levels of plutonium too high and the empty ones too low, so the real gap may be much wider than r²SCAN's, as it was by 1.5 to 2 eV in our tests of three dioxides.", "r²SCAN+rVV10 can choose the wrong magnetic order, or give one to a crystal that really has none."], "caution": "The crystal's structure or ground state is in some doubt; see the notes after the results.", "values": {"band_gap_eV": 2.37, "gap_type": "indirect", "least_direct_gap_eV": 2.45, "band_gap_with_spin_orbit_eV": null}, "structure": {"cell": {"a": 7.275, "b": 12.565, "c": 7.448, "beta": 90.39}, "sites": [["Sc", "2a", 0, 0, 0], ["Pu", "2c", 0, 0, 0.5], ["I", "4i", 0.3218, 0, 0.7718], ["I", "8j", 0.1629, 0.161, 0.23]], "relaxed_in": "r²SCAN+rVV10", "starting_structure": "a calculated one from the Alexandria database"}, "ground_state": {"method": "r²SCAN+rVV10", "program": "dft", "energy_above_hull_meV_per_atom": 48, "band_gap_eV": 0.98, "band_gap_with_spin_orbit_eV": 0.86, "magnetic_order": "antiferromagnetic", "kind_of_order_is_decided_in_this_method": false}, "notes_on_the_results": {"notes": ["HSE06 with spin–orbit coupling isn't set up here for magnets. The change that the coupling makes in r²SCAN+rVV10 would leave a gap of 2.24 eV, but what it does to this partly filled shell there needn't hold in HSE06.", "The remaining notes are on the crystal's structure and ground state.", "The crystal's structure is within 0.1 Å of space group P-31m.", "The ground state's moments on plutonium are the spins alone, without the orbital moments that spin–orbit coupling brings. The real moments on plutonium, and their order, may be quite different, or they may vanish.", "The magnetic order is undecided, since the lowest states are too close to rank with confidence.", "A run with spin–orbit coupling can settle in several states, so it was started both afresh and from the saved density of a run without the coupling. The start from the density gives the values with the coupling, since it ended 590 meV per Pu atom below the fresh start, which had a gap of 0.31 eV. These starts can't rule out a still lower state. Each run that read the density was on the DFT code, and its time includes a repeat of the run that saved it."]}, "run_times": {"this_property": ["HSE06 single point with band energies, 2 runs (16 atoms, 12 k-points, bands at 8 k-points, spin-polarised): 42 to 54 min each on 32 vCPUs (Intel Xeon).", "PBEsol+U single point, 2 runs (16 atoms, 4 k-points, spin-polarised): 29 s to 3.5 min each on 4 vCPUs (Intel Xeon).", "PBEsol+U search for the lowest filling of the orbitals (16 atoms, 4 k-points, spin-polarised, light settings): 3.0 min on 4 vCPUs (Intel Xeon).", "Together these used 52 vCPU-hours."]}}